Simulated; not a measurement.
{"formula": "Au3ScO6", "space_group": "P-1", "property": "point defect", "of": {"defect": "Cl on O's site", "site": ["O", "2i", 0.2393, 0.6884, 0.154]}, "method": {"name": "DD-RSH-CAM supercell at one k-point, with the atoms held where r²SCAN left them after a search in PBEsol, and corrected for its size", "program": "VASP 6.6.1, with our DFT code for the band gap and the permittivities, and pydefect 0.10.1 for the correction", "known_error": "Seventeen donors' levels were 0.19 eV from measured ones on average, but the six deeper than 0.1 eV were 0.4 off and the worst 1.7."}, "notes": ["Only the nearest neighbours are listed, so longer bonds may be left out.", "The remaining notes are on the crystal's structure and ground state.", "In our tests on compounds of Rh, Ir, Pd, Pt or Au with oxygen or a halogen, the gap in r²SCAN was typically 30 to 50% narrower than HSE06's, which may itself be too wide."], "caution": "Some of these results are doubtful; see the notes after them.", "structure": {"cell": {"a": 4.367, "b": 5.727, "c": 5.832, "alpha": 67.9, "beta": 87.1, "gamma": 90.82}, "sites": [["Au", "1a", 0, 0, 0], ["Au", "1e", 0.5, 0.5, 0], ["Au", "1f", 0.5, 0, 0.5], ["Sc", "1g", 0, 0.5, 0.5], ["O", "2i", 0.1793, 0.1435, 0.6517], ["O", "2i", 0.2393, 0.6884, 0.154], ["O", "2i", 0.3172, 0.6549, 0.6745]], "relaxed_in": "r²SCAN", "starting_structure": "a guess, made by putting other elements into another crystal's structure, and relaxing or resizing it with learned potentials"}, "values": {"host_band_gap_eV": 3.36, "stable_charges": [1, 0, -1], "transition_levels": [{"charges": "+1/0", "above_valence_band_eV": 2.21, "below_conduction_band_eV": 1.15}, {"charges": "0/-1", "above_valence_band_eV": 3.28, "below_conduction_band_eV": 0.08}]}, "ground_state": {"method": "r²SCAN", "program": "our DFT code", "energy_above_hull_meV_per_atom": 0, "magnetic_order": "none"}, "notes_on_the_results": {"notes": ["Charges from +1 to −1 were calculated, in a supercell of 60 atoms whose images lie 9.6 Å apart. There, at one mean-value k-point, away from Γ, VASP relaxed 13 defect structures with PBEsol, and then, with r²SCAN, the best at each charge that the defect held. A relaxation stops, often at its first step in the second functional, once it is predicted to gain under 4 meV more in the first or 8 meV in the second, and that gain is counted. One that runs out of steps may have up to 50 meV left. The size correction (after Kumagai and Oba) uses a static permittivity of 9.4 to 12.9 by axis. Of three sites it is on the one that is lowest at a charge of +1, by 0.11 and 0.26 eV in PBEsol. Its other charges were started only there, and on another site its levels may differ.", "VASP then ran DD-RSH-CAM on three of the defect's structures and on the perfect cell, with the atoms held. Those are the states that were stable in r²SCAN or might become so, and the hybrid hasn't tested any other charge. The valence-band top is the perfect cell's highest level, moved by r²SCAN's step from its k-point to the true top, and the gap of 3.4 eV is DD-RSH-CAM's by our DFT code. These values leave out spin–orbit coupling, which narrows the ground state's gap by 0.02 eV. DD-RSH-CAM's share of exact exchange falls from 100% at short range to 15% at long range, which is the inverse of the crystal's electronic permittivity, and is half way between at 0.3 Å. Where a band edge is made of d levels whose shell isn't full, DD-RSH-CAM's gap can be far too wide: by 1 to 3 eV in the monoxides from MnO to NiO (Liu et al., 2020, J. Phys.: Condens. Matter 32, 015502). In our tests it is 0.7 eV too wide in TiO₂, whose shell is empty, and in LiCoO₂, whose cobalt has no moment, it is 6.5 eV where HSE06 gives 4.2.", "As the Fermi level rises through the gap, the defect's charge goes from +1 to 0, then −1. (+1/0) lies 2.21 eV above the valence-band top and 1.15 eV below the conduction-band bottom. (0/−1) lies 3.28 eV above the valence-band top and 0.08 eV below the conduction-band bottom.", "Counting from the valence-band top, the study from r²SCAN's energies, in HSE06's gap of 2.5 eV, has (+1/0) at 1.72 eV; (0/−1) at 2.25 eV. That puts (+1/0) 0.82 eV and (0/−1) 0.29 eV below HSE06's conduction-band bottom.", "At a charge of +1, it has 2 Au at 2.25 Å, 1 Sc at 2.66 Å and 1 O at 2.68 Å, where O had 2 Au at 1.99 Å, 1 Sc at 2.11 Å and 1 O at 2.49 Å, and lies 0.5 Å off the site. At a charge of 0, with one unpaired electron and 45% of the atoms' spin on one Au, it has 2 Au at 2.23 to 2.30 Å and 1 Sc at 2.61 Å, where O had 2 Au at 1.99 Å and 1 Sc at 2.11 Å, and lies 0.4 Å off the site. At a charge of −1, it has 2 Au at 2.24 to 2.29 Å and 1 Sc at 2.59 Å, where O had 2 Au at 1.99 Å and 1 Sc at 2.11 Å, and lies 0.3 Å off the site.", "At a charge of −1, DD-RSH-CAM leaves a force of 0.9 eV/Å, net of any in the perfect cell, on an atom, so that state might gain up to some tenths of an eV by relaxing.", "The level (0/−1) lies so near the conduction-band bottom that the charge −1 may not be stable. In the study in r²SCAN, the last electron at a charge of −1 is bound hardly more deeply, if at all, than one that traps itself in the perfect crystal, which gains perhaps 0.19 eV with its self-interaction avoided. So it may belong or pass to the host, and that charge may not be stable."]}, "run_times": {"this_property": ["Our DFT code, r²SCAN DFPT permittivity and Born charges with their ground state (10 atoms, 180 k-points, further k-points of its own for the field's response): 34 s on 16 vCPUs (AMD EPYC).", "Our DFT code, RPA@r²SCAN dielectric matrix at one q-point with its ground state (10 atoms, 4 k-points, 1,211 empty bands, 150 eV screening cutoff): 16 s on 16 vCPUs (AMD EPYC).", "Our DFT code, DD-RSH-CAM single point (10 atoms, 120 k-points): 82 s on 16 vCPUs (AMD EPYC).", "Our DFT code, DD-RSH-CAM's screened stand-in single point with band energies (10 atoms, 120 k-points, bands at 4 k-points): 3.3 min on 16 vCPUs (AMD EPYC).", "Our DFT code, r²SCAN single point (10 atoms, 72 k-points): 9 s on 4 vCPUs (AMD EPYC).", "Our DFT code, HSE06 single point with band energies (10 atoms, 120 k-points, bands at 4 k-points): 76 s on 16 vCPUs (AMD EPYC).", "Our DFT code, r²SCAN single point with band energies (10 atoms, 140 k-points, bands at 4 k-points): 14 s on 4 vCPUs (AMD EPYC).", "Our DFT code, r²SCAN DFPT Γ-point phonons, permittivity and Born charges with their ground state (10 atoms, 180 k-points, further k-points of its own for the field's response): 63 s on 16 vCPUs (AMD EPYC).", "pydefect, finite-size charge corrections, 14 runs: 2 s each on 4 vCPUs (AMD EPYC), summing to 28 s.", "Its runs, timed or not, include those on the perfect crystal, and the semilocal search for the defect's structures."]}}